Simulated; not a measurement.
{"formula": "Ba2GaNbO6", "space_group": "Fm-3m", "property": "band gap", "method": {"name": "HSE06, without phonons or spin–orbit coupling, but for the values that name the coupling", "program": "dft"}, "values": {"band_gap_eV": 4.81, "gap_type": "indirect, but nearly direct", "valence_top_at": "Γ", "conduction_bottom_at": "X", "least_direct_gap_eV": 4.83, "least_direct_gap_at": "Γ", "band_gap_with_spin_orbit_eV": 4.8}, "structure": {"cell": {"a": 8.064}, "sites": [["Ba", "8c", 0.25, 0.25, 0.25], ["Ga", "4a", 0, 0, 0], ["Nb", "4b", 0.5, 0.5, 0.5], ["O", "24e", 0.2516, 0, 0]], "relaxed_in": "r²SCAN", "starting_structure": "a calculated one from the Alexandria database"}, "ground_state": {"method": "r²SCAN", "program": "dft", "energy_above_hull_meV_per_atom": 0, "band_gap_eV": 3.75, "magnetic_order": "none"}, "notes_on_the_results": {"notes": ["The gap with spin–orbit coupling is HSE06's, less the 0.01 eV that the coupling takes from the gap in r²SCAN on this structure."], "on_the_method": {"known_error": "In our tests on 35 oxides of early transition metals to which it gave over 4 eV, HSE06's gap was always wider than the measured one, mostly an edge of absorption, by 1.0 eV on average."}}, "run_times": {"this_property": ["HSE06 single point with band energies (10 atoms, 4×4×4 k-mesh, bands at 1 k-point): 6 s on 16 vCPUs (AMD EPYC).", "r²SCAN+SOC single point with band energies (10 atoms, 4×4×4 k-mesh, with a search for the band edges over many further k-points): 4 s on 16 vCPUs (AMD EPYC).", "Together these used 2.7 vCPU-minutes.", "Of these, the runs added for a study of the band edges with spin–orbit coupling (methods run: r²SCAN+SOC) used 64 vCPU-seconds.", "A calculation may also rest on runs that weren't added for it."]}}